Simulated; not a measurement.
{"formula": "AgAlTe2", "space_group": "I-42d", "property": "the gap in a hybrid whose share of exact exchange follows the crystal's screening", "method": {"name": "a dielectric-dependent hybrid, starting from the crystal as relaxed in r²SCAN+rVV10", "program": "dft", "run_in": "DD-r²SCANH with spin–orbit coupling", "in_general": "DD-r²SCANH is r²SCAN with a share 1/ε∞ of exact exchange at every range. Elements beyond Ni bring spin–orbit coupling, except beside some lanthanides. Zero-point motion, narrowing wide gaps by up to 1 eV, is omitted. Allowing for both, over 39 solids (Riemelmoser et al., 2026, Nat. Commun. 17, 8323) its mean error was 0.1 eV for gaps under 4.5 eV and 0.4 above. HSE06 rivals it only below 2 eV. The DFT code gives the permittivity and the levels, and our own scripts find the band edges among them.", "caveats": ["This hybrid has no fitted number, but its authors chose r²SCAN as its base by agreement with measured band gaps, and this crystal may have been among those compared."]}, "values": {"band_gap_by_DD-r²SCANH_in_eV": 2.24, "excess_of_the_least_direct_gap_over_the_band_gap_by_DD-r²SCANH_in_eV": 0, "electronic_permittivity_by_r²SCAN": 7.61}, "structure": {"cell": {"a": 6.344, "c": 12.019}, "sites": [["Ag", "4a", 0, 0, 0], ["Al", "4b", 0, 0, 0.5], ["Te", "8d", 0.2706, 0.25, 0.125]], "relaxed_in": "r²SCAN+rVV10", "starting_structure": "a measured one from the Crystallography Open Database"}, "notes_on_the_results": {"notes": ["The DFT code calculated the crystal as relaxed in r²SCAN+rVV10, with no atom moved, in the dielectric-dependent hybrid DD-r²SCANH, which here is r²SCAN with 13.1% exact exchange at every range.", "That share is the inverse of the electronic permittivity, which by perturbation theory in r²SCAN is 7.61, the mean of the principal values 7.48, 7.67 and 7.67.", "Band gap in DD-r²SCANH, with spin–orbit coupling: 2.24 eV, direct, at Γ. Without the coupling the band gap is 2.43 eV."]}, "run_times": {"this_calculation": ["r²SCAN DFPT permittivity and Born charges with their ground state (8 atoms, 75 k-points, 6×6×6 k-mesh for the density and further k-points of its own for the field's response): 1.7 min on 16 vCPUs (Intel Xeon).", "r²SCAN-based global hybrid single point with band energies (8 atoms, 75 k-points, bands at 5 k-points): 50 s on 16 vCPUs (AMD EPYC).", "r²SCAN+SOC single point with band energies (8 atoms, 3×3×3 k-mesh, with a search for the band edges over many further k-points): 23 s on 16 vCPUs (Intel Xeon).", "r²SCAN-based global hybrid+SOC single point with band energies (8 atoms, 75 k-points, bands at 1 k-point): 1.7 min on 32 vCPUs (AMD EPYC).", "Together these used 1.7 vCPU-hours."]}}